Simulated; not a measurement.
{"property": "migration barrier of a dopant or an impurity", "host": "Y2O3", "host_structure": "bixbyite", "guest": "C", "defect": "interstitial C", "charge": 4, "unpaired_electrons": 0, "choice_of_charge": "A rough first look in r²SCAN tried the charges +4, +2, 0 and −2. This one was taken as the lowest of those over part of the gap. It needn't be the stable one at a given Fermi level.", "definition": "The highest point of the lowest path that was found on which the guest can travel without end in at least one direction, counted from the defect's lowest form (a form is a relaxed local minimum), at a fixed charge and spin. As for diffusion in equilibrium, the path needn't pass through that form, though a guest that starts there has to get out of it first. The guest may take a host atom's site while that atom stays beside it (within 3.3 Å for the lowest form, unless the path has a lower one, and about 4.7 Å on the way, or 0.3 Å more in the larger cell). It leaves out the energy to form the defect, and any trapping at others.", "method": "Plane-wave PAW DFT in our DFT code, on the host's r²SCAN lattice, with the supercell fixed and all atoms free. Forms were relaxed from many starts and joined by climbing-image elastic bands, in r²SCAN at 420 eV, in 80 sites with one mean-value k-point. The search then went on from its low forms and hops in 320 sites with the Γ point. In all it took 154 relaxations and 131 bands in r²SCAN. r²SCAN's barrier is from single points on the deciding structures, at 520 eV with one mean-value k-point. HSE06's adds to each of those the change from r²SCAN to HSE06 in the 80-site cell, where both relaxed the forms and the bands. HSE06 had no search of its own. The barrier has no spin polarisation. Single points at 420 eV, with the searches' k-points, then tested the lowest form and the highest saddle against r²SCAN's triplet and, if that lay under 2.5 eV above, against a start with opposite spins. Warnings about magnetism can come from those. A charged cell has a uniform background, and no correction, which would nearly cancel in a barrier. There is no zero-point, thermal, spin–orbit or added dispersion term.", "known_errors": "Against measured barriers of interstitials, r²SCAN missed 13 in covalent semiconductors, mostly silicon, by 0.11 eV on average (at worst 0.75 too low); 5 of H, Li and He in TiO₂, SnO₂ and In₂O₃ by 0.42 eV on average (at worst 1.15 too low); and 10 loosely measured ones, most in nitrides, by 0.43 eV on average (at worst 1.15 too low). HSE06 did about as well. None was of a halogen or in HfO₂, ZrO₂ or Al₂O₃, and a measured barrier can include trapping or be along a harder direction. The search can miss a lower form or path. A second one, with other random starts and twice the effort, moved 3 of 97 barriers by over 0.1 eV. VASP, on the same structures, came within 0.02 eV of 18 r²SCAN barriers of closed-shell defects in hosts with a gap, on average, and 0.11 at worst.", "migration_barrier_eV": {"r2SCAN": 2.04, "HSE06": 2.12}, "r2SCAN_barrier_is_for_travel": "in all three dimensions", "directions": {"about": "These are r²SCAN's as relaxed, and those by extent count from form A. Directions and planes are in the conventional cell, and stand for their equivalents, which together may span more dimensions than one path does. All but the lowest had a lighter search, and so are upper bounds.", "r2SCAN_barriers_by_extent_of_travel_eV": {"in all three dimensions": 2.04}}, "path": {"about": "Structures and energies here are r²SCAN's as relaxed, before the final single points, and energies count from form A. A letter stands for all of a form's copies by symmetry, and a hop may be taken either way. Up to five of the lowest forms are listed, with those on the path. Other atoms than those named may lie well off their sites.", "forms": {"A": {"r2SCAN_energy_eV": 0.0, "is": "C between the sites. Nearest to the guest are 3 O at 1.27 to 1.29 Å."}, "B": {"r2SCAN_energy_eV": 0.27, "is": "C between the sites. Nearest to the guest are 4 O at 1.40 to 1.41 Å."}, "C": {"r2SCAN_energy_eV": 0.69, "is": "C between the sites, with a displaced Y atom 2.8 Å from it. Nearest to the guest are 3 O at 1.30 Å."}, "D": {"r2SCAN_energy_eV": 1.16, "is": "C between the sites, with a displaced Y atom 2.7 Å from it. Nearest to the guest are 3 O at 1.29 to 1.30 Å."}, "E": {"r2SCAN_energy_eV": 1.2, "is": "C between the sites. Nearest to the guest are 3 O at 1.29 Å."}, "F": {"r2SCAN_energy_eV": 1.28, "is": "C between the sites. Nearest to the guest are 3 O at 1.27 to 1.31 Å."}, "G": {"r2SCAN_energy_eV": 1.45, "is": "C between the sites. Nearest to the guest are 4 O at 1.38 to 1.43 Å."}, "H": {"r2SCAN_energy_eV": 1.69, "is": "C between the sites. Nearest to the guest are 4 O at 1.37 to 1.46 Å."}}, "hops": [{"hop": 1, "between": ["B", "A"], "largest_moves": "O by 1.1 Å and C by 0.6 Å", "r2SCAN_energies_along_it_eV": [0.27, 0.77, 0.49, 0.13, 0.0]}, {"hop": 2, "between": ["H", "A"], "largest_moves": "O by 1.2 Å, O by 1.1 Å and C by 0.9 Å", "r2SCAN_energies_along_it_eV": [1.69, 2.04, 1.17, 0.59, 0.16, 0.0], "is_the_highest": true}, {"hop": 3, "between": ["F", "H"], "largest_moves": "C by 0.8 Å", "r2SCAN_energies_along_it_eV": [1.28, 1.33, 1.57, 1.83, 1.69]}, {"hop": 4, "between": ["G", "F"], "largest_moves": "C by 0.7 Å and O by 0.6 Å", "r2SCAN_energies_along_it_eV": [1.45, 1.5, 1.67, 1.39, 1.28]}, {"hop": 5, "between": ["A", "G"], "largest_moves": "O by 1.8 Å and C by 0.5 Å", "r2SCAN_energies_along_it_eV": [0.0, 0.27, 1.13, 1.98, 1.45]}], "a_sequence_of_hops_that_repeats": [1, 1, 2, 3, 4, 5], "at_the_highest_saddle": "Nearest to the guest are 3 O at 1.32 to 1.37 Å and 1 O at 1.85 Å."}, "r2SCAN_as_relaxed_by_sites_in_the_supercell_eV": {"80": 2.17, "320": 2.04, "80, for the larger cell's form and saddle": 2.12}, "structures": {"about": "The cells are the host's r²SCAN ones. The atoms are those within 4.5 Å of the guest, in Å from it, as r²SCAN relaxed them. The saddle needn't lie beside the lowest form.", "space_group": "Ia-3 (206)", "conventional_cell_ang": [[10.609, 0.0, 0.0], [0.0, 10.609, 0.0], [0.0, 0.0, 10.609]], "supercell_ang": [[-10.609, 10.609, 10.609], [10.609, -10.609, 10.609], [10.609, 10.609, -10.609]], "lowest_form": ["C 0.00 0.00 0.00", "O 0.64 -0.93 0.59", "O -1.06 0.51 0.54", "O 0.45 0.51 -1.10", "Y -0.38 2.64 -0.40", "Y 2.59 -0.80 -0.82", "Y -0.54 -0.89 2.64", "O -1.82 -1.78 -1.66", "O -1.73 -2.20 1.23", "O 1.08 -2.19 -1.87", "Y -0.43 -3.11 -0.43", "Y -3.14 -0.85 -0.09", "Y -0.38 -0.86 -3.16", "O 1.01 3.10 1.25", "O 0.94 0.67 3.30", "O 3.45 0.22 0.90", "Y 2.62 1.89 2.28", "O 1.17 3.49 -1.67", "O -1.88 3.51 0.92", "O 3.51 0.75 -1.98", "O -1.73 3.14 -2.02", "O -1.94 0.37 3.65", "Y -2.75 2.04 2.38", "Y 2.05 2.03 -3.13", "O -4.12 0.73 1.20", "O 0.75 -2.21 3.72", "O -1.69 0.72 -4.02", "O 1.17 0.32 -4.28", "O -4.16 0.29 -1.66"], "highest_saddle": ["C 0.00 0.00 0.00", "O 0.71 0.73 -0.84", "O 0.33 -1.30 0.02", "O -1.33 0.32 -0.01", "O 0.45 0.42 1.75", "Y -1.12 -1.21 1.92", "Y -0.72 2.46 -1.11", "Y 2.22 -0.90 -1.53", "Y 2.25 1.81 1.31", "O -2.18 -2.39 0.38", "O 3.26 0.12 0.07", "O 0.65 3.19 0.49", "Y -0.79 -3.13 -1.25", "O 0.71 -2.17 -2.70", "Y -3.45 -0.91 -0.90", "O -2.31 0.30 2.91", "O 0.39 -2.31 2.98", "O -2.20 -1.85 -2.52", "Y -3.08 1.93 1.56", "O -2.24 3.43 0.12", "Y -0.77 -0.96 -4.01", "O 3.13 0.63 -2.78", "O 0.79 3.36 -2.46", "Y 1.69 -3.64 1.61", "Y 1.99 -0.89 3.74"]}, "warnings_in_any_run_including_those_set_aside": {"cutoff_below_recommended": "The cutoff of 420 eV is below the recommended 500 eV.", "neb_end_point": "The first end point is at least 0.393 eV higher than another geometry on the same side of the energy maximum, so the barrier from this end point is underestimated.", "barrier_in_doubt": "The path is highest at an end point, so it has no barrier, to the accuracy of force_tolerance.", "lost_moment": "An atom or the cell lost its initial magnetic moment."}, "run_times": ["a first look at one charge, with several r²SCAN relaxations side by side, in our DFT code (81 atoms): 386 s on 16 vCPUs (AMD EPYC).", "a stretch of the search, which is many r²SCAN relaxations and elastic bands, in our DFT code, 4 runs (81 to 321 atoms): 1,424 to 6,170 s each on 16 vCPUs (AMD EPYC).", "r²SCAN single point, in our DFT code, 2 runs (81 atoms): 22 s each on 16 vCPUs (AMD EPYC).", "r²SCAN single point, at the higher cutoff and on the finer mesh, in our DFT code, 4 runs (321 atoms): 147 to 159 s each on 16 vCPUs (AMD EPYC).", "relaxations in r²SCAN and then in HSE06, in our DFT code (81 atoms): 84 s on 16 vCPUs (AMD EPYC).", "elastic bands in r²SCAN and then in HSE06, with their ends' relaxations, in our DFT code, 3 runs (81 atoms): 282 to 420 s each on 16 vCPUs (AMD EPYC).", "HSE06 single point, in our DFT code (81 atoms): 47 s on 16 vCPUs (AMD EPYC).", "r²SCAN single points that test a closed shell against spin-polarised states, in our DFT code, 3 runs (81 to 321 atoms): 57 to 494 s each on 16 vCPUs (AMD EPYC)."]}